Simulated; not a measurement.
{"formula": "AuAsTe", "space_group": "Cm", "property": "band gap", "method": {"name": "HSE06, without phonons or spin–orbit coupling, but for the values that name the coupling", "program": "dft", "known_error": "In our tests HSE06 closed several narrow gaps, of up to 0.3 eV, and an optical one of 0.75 eV. A zero can also be false where the real crystal has a lower symmetry."}, "notes": ["The calculation keeps the crystal's symmetry, so it could miss a gap that needs orbitals or charges to order, or atoms to pair."], "structure": {"cell": {"a": 7.924, "b": 6.164, "c": 6.311, "beta": 107.96}, "sites": [["Au", "4b", 0, 0.2493, 0], ["As", "4b", 0.1866, 0.2993, 0.7375], ["Te", "4b", 0.3256, 0.2548, 0.3121]], "relaxed_in": "r²SCAN+rVV10", "starting_structure": "a calculated one from the Alexandria database"}, "values": {"band_gap_eV": 0.0, "band_gap_with_spin_orbit_eV": 0.0}, "ground_state": {"method": "r²SCAN+rVV10", "program": "dft", "energy_above_hull_meV_per_atom": 63, "band_gap_eV": 0.0, "band_gap_with_spin_orbit_eV": 0.0, "magnetic_order": "none"}, "notes_on_the_results": {"notes": ["When HSE06 is made self-consistent with spin–orbit coupling, there is still no gap."]}, "run_times": {"this_property": ["HSE06 single point with band energies (6 atoms, 147 k-points, bands at 8 k-points): 50 s on 16 vCPUs (Intel Xeon).", "r²SCAN+SOC single point with band energies (6 atoms, 192 k-points, with a search for the band edges over many further k-points): 69 s on 16 vCPUs (Intel Xeon).", "HSE06+SOC single point with band energies (6 atoms, 147 k-points, bands at 4 k-points): 11 min on 16 vCPUs (Intel Xeon).", "r²SCAN single point, 2 runs (6 atoms): 11 s (75 k-points) and 41 s (594 k-points) on 4 vCPUs (Intel Xeon).", "r²SCAN single point with band energies (6 atoms, 320 k-points, bands at 447 k-points): 24 s on 16 vCPUs (Intel Xeon).", "Together these used 3.5 vCPU-hours."]}}